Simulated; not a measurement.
{"formula": "Pb2VOF6", "space_group": "C2/c", "property": "magnetic ground state among collinear orders", "method": {"name": "r²SCAN+U (U = 1 eV on V)", "program": "dft", "known_error": "On oxides and halides with a U in our tests, it told rightly whether a magnet has a net moment or is an antiferromagnet in 158 of 184, missed measured ordered moments by 0.3 μB on average, and gave an order to 10 of 11 that really have none. Its competing phases and elements may have used any of our builds. Put on one zero, their energies agreed within 0.13 meV per atom in nine of ten, but about one magnetic run in fifty ended in another state."}, "notes": ["The moments are spins alone, and a site's is that within a sphere whose radius is about 0.4 of its atom's shortest bond.", "The values with spin–orbit coupling rest on a further run, with no atom moved and the spins started along c. All the others leave it out.", "In our tests on five chlorides and bromides, the gap in r²SCAN with a U was up to 1.5 eV too narrow. We have tested no fluoride, whose gap may be several eV too narrow.", "A U can give moments to a compound with one d electron that really has none, as it does the metal SrVO₃, and VO₂, whose ions really pair."], "caution": "Some of these results are doubtful; see the notes after them.", "values": {"magnetic_order": "ferromagnetic", "kind_of_order_is_decided_in_this_method": false, "net_moment_μB_per_formula_unit": 1.0, "magnetisation_T": 0.079, "site_moments_μB": {"V": 0.74, "O": -0.11}, "with_spin_orbit": {"sizes_of_spin_moments_μB": {"V": 0.73}, "net_spin_moment_μB_per_formula_unit": 1.0}, "without_it_on_the_same_k_points": {"sizes_of_spin_moments_μB": {"V": 0.73}, "net_spin_moment_μB_per_formula_unit": 1.0}, "list_of_orders": [{"order": "spins opposed in none of the V–V pairs at 3.43 Å, all at 4.90 Å and all at 6.44 Å", "energy_meV_per_magnetic_atom": 0.0}, {"order": "spins opposed in none of the V–V pairs at 3.43 Å, all at 4.90 Å and none at 6.44 Å", "energy_meV_per_magnetic_atom": 0.0}, {"order": "parallel spins", "energy_meV_per_magnetic_atom": 0}, {"order": "spins opposed in none of the V–V pairs at 3.43 Å, none at 4.90 Å and all at 6.44 Å", "energy_meV_per_magnetic_atom": 0.0}, {"order": "spins opposed in all of the V–V pairs at 3.43 Å, all at 4.90 Å and all at 6.44 Å", "energy_meV_per_magnetic_atom": 0.1}]}, "structure": {"cell": {"a": 5.668, "b": 15.915, "c": 13.057, "beta": 92.11}, "sites": [["Pb", "8f", 0.2048, 0.0134, 0.127], ["Pb", "8f", 0.2247, 0.328, 0.1416], ["V", "8f", 0.2127, 0.3266, 0.5902], ["O", "8f", 0.1521, 0.1007, 0.3438], ["F", "4e", 0, 0.419, 0.25], ["F", "4e", 0, 0.9181, 0.25], ["F", "8f", 0.0418, 0.2244, 0.4901], ["F", "8f", 0.1033, 0.333, 0.8704], ["F", "8f", 0.111, 0.3929, 0.472], ["F", "8f", 0.1208, 0.0575, 0.9524], ["F", "8f", 0.2449, 0.2689, 0.3222]], "relaxed_in": "r²SCAN+U (U = 1 eV on V)", "starting_structure": "a measured one from the Crystallography Open Database"}, "ground_state": {"method": "r²SCAN+U", "program": "dft", "energy_above_hull_meV_per_atom": 0}, "notes_on_the_results": {"notes": ["By their coarse meshes of k-points, the list's energies can be several meV off.", "The lowest orders that were compared lie within 1 meV per magnetic atom of each other, so in this method the crystal would order only below about 10 K, if at all, unless other pairs of spins couple more strongly.", "The magnetic order is undecided, since the lowest states are too close to rank with confidence. One of them has opposed spins and no net moment, and the values are for another.", "This is the lowest state found from 13 collinear starts. The list's distances and energies, per V, are from rougher runs with fewer k-points, on the structure relaxed from parallel spins. The gap depends on the order: in r²SCAN+U and on the same k-points, another state, with opposed spins and no net moment, has a gap that is 0.11 eV wider. The list leaves out further states, from 0.0 up.", "The electrons with a U may settle in several states, and this is the lowest that a search found in this cell."]}}